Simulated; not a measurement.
{"formula": "Ca2NiPtO6", "space_group": "P2_1/c", "property": "orbital make-up of the electronic states", "method": {"name": "r²SCAN+U (U = 2.4 eV on Ni), with Löwdin's projections of the states", "program": "our DFT code", "known_error": "In our tests on eleven compounds of Cr to Ni, VASP's U, which acts on other orbitals than our DFT code's, gave the d states 1 to 9 points more of the valence edge, in one made the lowest empty state another band's, and moved the d states' centre up by up to 0.4 eV and the anion's p down by up to 0.6 in the five where those were compared, while another choice of orbitals often changes a share by 10 to 60% of itself."}, "notes": ["Our DFT code projects the states on free atoms' orbitals, made orthogonal by Löwdin's method, and our own script averages over energy, so counts and shares are approximate.", "A shell's centre is the mean energy of the middle 80% of its filled states, over all its element's atoms, and its marks are the means around their 10% and 90% points. Its count includes its share of the bonds, so a formally empty shell has one too.", "What a shell has below the lowest energy that is counted, as in the 2s bands of N, O and F, is left out, so its count can be short.", "Energies are from the Fermi level, and states are counted down to −12 eV. A shell may have gaps between its marks, so its centre is a mean and needn't be a level. Weight in a distant band can pull a mark far out, and the centre too.", "The U lowers the filled states of the shell that it acts on and raises the empty ones, so these figures depend on its size.", "Densities of states are of both spins, and are converged to about 5%, except beside narrow peaks and in dips. Those at the Fermi level are averaged over about 0.1 eV, so beside a steep edge they take in its tail.", "The rest of the states lies in shells that aren't named, such as most elements' outer s, or in no orbital, as between the atoms. Most metals' empty p shells aren't projected on, so their neighbours' counts and shares take in part of that weight.", "The empty d shell of Ca is projected on for the shares, and not for the counts.", "The d shell of Ca is wide enough to take in part of the neighbours' states, so its weight at the Fermi level can be too high.", "These states are calculated without spin–orbit coupling, which would split Pt 5d.", "The remaining notes are on the crystal's structure and ground state.", "The magnetic orders were compared without spin–orbit coupling, which is strong on Pt, and can change which is lowest.", "r²SCAN+U can choose the wrong magnetic order, or give one to a crystal that really has none."], "caution": "The crystal's structure or ground state is in some doubt; see the notes after the results.", "structure": {"cell": {"a": 5.353, "b": 5.567, "c": 9.282, "beta": 124.97}, "sites": [["Ca", "4e", 0.2321, 0.0638, 0.7483], ["Ni", "2a", 0, 0, 0], ["Pt", "2d", 0.5, 0, 0.5], ["O", "4e", 0.1517, 0.1945, 0.4509], ["O", "4e", 0.2591, 0.7061, 0.4481], ["O", "4e", 0.3524, 0.0299, 0.2526]], "relaxed_in": "r²SCAN+U (U = 2.4 eV on Ni)", "starting_structure": "a calculated one from the Alexandria database"}, "values": {"filled_shells": {"Ni 3d": {"electrons_per_atom": 8.1, "centre_eV": -3.15, "lower_mark_eV": -5.5, "upper_mark_eV": -1.1}, "Pt 5d": {"electrons_per_atom": 7.2, "centre_eV": -5.07, "lower_mark_eV": -6.8, "upper_mark_eV": -0.6}, "O 2p": {"electrons_per_atom": 5.1, "centre_eV": -2.76, "lower_mark_eV": -6.1, "upper_mark_eV": -0.7}}, "states_at_the_fermi_level_per_eV_per_atom": 0.42, "mean_states_per_eV_per_atom_in_ranges_from_the_fermi_level": {"−1.5 to 0 eV": 0.8, "−0.3 to 0 eV": 0.48, "0 to 0.3 eV": 0.46, "0 to 1.5 eV": 0.13}, "shares_at_the_fermi_level_percent": {"O 2p": 60, "Pt 5d": 29, "Ni 3d": 5, "Ca 3d": 2, "the rest": 3}, "states_at_the_fermi_level_per_eV_per_atom_of_its_element": {"Ca 3d": 0.052, "Ni 3d": 0.22, "Pt 5d": 1.21, "O 2p": 0.42}}, "ground_state": {"method": "r²SCAN+U", "program": "our DFT code", "energy_above_hull_meV_per_atom": 59, "magnetic_order": "ferrimagnetic"}, "notes_on_the_results": {"notes": ["Within 1.5 eV of the Fermi level the density of states, per eV and atom and averaged over about 0.1 eV, is highest (1.17) at −1.25 eV. It stays above half of that from −2.58 to −0.38 eV, which reaches beyond those 1.5 eV. Within 1.5 eV of the Fermi level it is lowest (0.000) at +1.45 eV.", "The remaining notes are on the crystal's structure and ground state.", "The electrons with a U may settle in several states, and this is the lowest that a search found in this cell.", "The crystal comes out as a metal with its U, which suits insulators: a U favours moments, and an order of charges or orbitals that would open a gap can be missed.", "Spin–orbit coupling takes the ground state's density of states at the Fermi level from 0.42 to 0.33 per eV per atom."]}, "run_times": {"this_property": ["Our DFT code, r²SCAN+U single point with density of states, 2 runs (20 atoms, 245 k-points, 1,296-point k-mesh for the density of states, spin-polarised): 2.2 to 2.5 min each on 16 vCPUs (AMD EPYC).", "Of these, the runs added for the analysis of the shells (methods run: r²SCAN+U) used 36 vCPU-minutes.", "Of these, the runs added for the analysis of the Fermi level (methods run: r²SCAN+U) used 40 vCPU-minutes.", "A calculation may also rest on runs that weren't added for it."]}}